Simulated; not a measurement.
{"subject": "Diffusion of N along the Σ9 (114)[1-10] symmetric tilt boundary of Cu (fcc)", "series": ["Solutes and the host's own atoms diffusing along the Σ9 (114)[1-10] symmetric tilt boundary of Cu (fcc), in which the moving element changes", "Diffusion of N along grain boundaries of Cu (fcc), in which the boundary changes", "Diffusion of N along the Σ9 (114)[1-10] symmetric tilt boundary of metals, in which the host changes"], "method": "Plane-wave PAW r²SCAN, at a cutoff of 510 eV, with no spin–orbit coupling, zero-point energy, tunnelling or entropy. The periodic cell has 216 sites and one defect, 10.1 Å from its images. Its size is fixed, as are the atoms at its second boundary, 11.5 Å away. The perfect crystal's cell has 108 sites, and meshes that are about as dense. A learned potential proposed the defect's forms and the hops between them, some of several atoms at once, within about 4.5 Å of the boundary. An optimiser of ours then relaxed on r²SCAN's forces the forms that might be lowest, and the forms and saddles of the lowest routes, aiming at 0.03 eV/Å, on 4 k-points and with a Gaussian smearing of 0.25 eV. Those runs had no spin. Hops in which atoms pass from site to site in a ring round the cell were left out. Each relaxed hop was traced from end to end, in steps that move no atom by more than about 1 Å, so a short one may have no points but its ends and its top. No frequencies were calculated. Each energy is a single point on 24 k-points, with a search for lower electronic states, extrapolated from a smearing of 0.15 eV. There the program solves a few k-points and interpolates to the rest, and the search's trials take a coarser mesh. The other methods are such single points on r²SCAN's deciding structures, on 24 k-points, scaled to their own volume of Cu: PBEsol (480 eV, lengths × 0.9964) and RPBE (480 eV, lengths × 1.0269). Lengths, charges and moments are r²SCAN's. A route is a chain of hops that carries N on without end, at least partly along the named direction, and its migration barrier is its highest point over that defect's lowest form. Each activation energy counts from the lowest state in its own cell, so where the boundary binds the mover it can have a higher one than the crystal and still carry more. An activation energy adds the cost of forming that defect from the lowest state of N in the same cell, with the host's atoms taken from or given to the perfect crystal. N was made to travel only as an interstitial.", "known_errors": "In random cases without a gap, a second search, twice as hard and on another potential, changed the easiest direction's value by 0.03 eV on average (2% of the mean value), and by over 0.1 eV in 4 of 32, and the other direction's by 0.02 eV on average (1% of the mean value), and by over 0.1 eV in 3 of 32. In tests, mostly of metals' grain boundaries, a new search in a cell of about twice the area changed the easiest direction's value by 0.15 eV on average (8% of the mean value), and by over 0.1 eV in 7 of 12, and the other direction's by 0.13 eV on average (6% of the mean value), and by over 0.1 eV in 3 of 11. One ordered boundary or interface at 0 K isn't a real one, which is more disordered and has many routes.", "lab_check": "This sort missed its lab check, of activation energies in metals. Differences between guests in one metal were off by 0.41 eV, or 148% of their measured size. Differences between metals' self-diffusion were off by 0.50 eV, or 54% of their measured size. Most guests' measurements are of the triple product, which includes segregation, and were compared with the route's top over the guest in the perfect crystal. The median of three of our higher-energy boundaries stood for a polycrystal. Each was taken in its easiest direction, though a real polycrystal needs the harder ones too.", "clean_boundary": {"method": "r²SCAN", "crystal": "fcc", "sigma": 9, "disorientation_deg": 38.94, "energy_J_m2": 0.664, "excess_volume_A": 0.12, "work_of_separation_J_m2": 3.12, "roomiest_hole_radius_A": 1.9, "roomiest_hole_radius_in_the_bulk_A": 1.79, "repeat_in_coincidence_cells": 1, "found_by": "A search of 12,279 trials on interatomic potentials, ranked by the learned PET-MAD, varied the grains' slide, the boundary's number of atoms and its repeat, at the crystal's composition. r²SCAN relaxed the lowest candidates, and this is the lowest of those that ended soundly, or the simplest that ties with it."}, "in_the_perfect_crystal": [{"defect": "N on a site", "searched": {"PET-MAD": {"starts": 5, "forms": 1}, "r²SCAN": {"forms": 1}}, "forms": [{"form": "A", "N": {"neighbours_A": {"Cu": [1.88, 1.89, 1.89, 1.89, 1.98]}, "next_atom_beyond_those_A": 3.03, "Voronoi_volume_A3": 9.6, "from_the_nearest_Cu_site_A": 1.63, "Bader_charge_e": -1.16}, "over_the_lowest_form_eV": {"r²SCAN": 0.0}}], "lowest_form_over_the_lowest_state_of_N_here_eV": {"r²SCAN": 0.8, "PBEsol": 0.87, "RPBE": 0.69}}, {"defect": "N as an interstitial", "searched": {"PET-MAD": {"starts": 23, "forms": 2, "paths": 8}, "r²SCAN": {"forms": 2, "paths": 1, "further_tops_looked_at": 3}}, "forms": [{"form": "A", "N": {"neighbours_A": {"Cu": [1.91, 1.91, 1.91, 1.91, 1.91, 1.92]}, "next_atom_beyond_those_A": 3.14, "Voronoi_volume_A3": 7.0, "Bader_charge_e": -1.26}, "over_the_lowest_form_eV": {"r²SCAN": 0.0}}, {"form": "B", "N": {"neighbours_A": {"Cu": [1.81, 1.81, 1.81, 1.82]}, "next_atom_beyond_those_A": 2.98, "Voronoi_volume_A3": 8.7, "Bader_charge_e": -1.09}, "over_the_lowest_form_eV": {"r²SCAN": 1.08}}], "lowest_form_over_the_lowest_state_of_N_here_eV": {"r²SCAN": 0.0, "PBEsol": 0.0, "RPBE": 0.0}, "main_hops": [{"hop": 1, "between_forms": ["A", "B"], "atoms_that_move_A": [["N", 1.55]], "N_at_the_top": {"neighbours_A": {"Cu": [1.81, 1.81, 1.81, 1.82]}, "next_atom_beyond_those_A": 2.98, "Voronoi_volume_A3": 8.7, "Bader_charge_e": -1.09}, "top": "Its higher end, as no barrier was found between the two.", "top_over_its_two_ends_eV": {"r²SCAN": [1.08, 0.0]}, "top_over_the_lowest_form_eV": {"r²SCAN": 1.08}}], "lowest_route_in_any_direction": {"hops_in_a_repeat": 2, "repeat_A": 2.53, "highest_hop": 1, "migration_barrier_eV": {"r²SCAN": 1.08, "PBEsol": 1.08, "RPBE": 0.86}}}], "at_the_boundary": [{"defect": "N on a site", "searched": {"PET-MAD": {"starts": 27, "forms": 11}, "r²SCAN": {"forms": 3}}, "forms": [{"form": "A", "N": {"height_A": 0.34, "neighbours_A": {"Cu": [1.9, 1.9, 1.91, 1.91, 1.94]}, "next_atom_beyond_those_A": 2.9, "Voronoi_volume_A3": 9.5, "from_the_nearest_Cu_site_A": 1.56, "Bader_charge_e": -1.16}, "over_the_lowest_form_eV": {"r²SCAN": 0.0}}], "lowest_form_over_the_lowest_state_of_N_here_eV": {"r²SCAN": 0.74, "PBEsol": 0.81, "RPBE": 0.61}}, {"defect": "N as an interstitial", "searched": {"PET-MAD": {"starts": 87, "forms": 17, "paths": 145}, "r²SCAN": {"forms": 8, "paths": 5, "further_tops_looked_at": 7}}, "forms": [{"form": "A", "N": {"height_A": 0.75, "neighbours_A": {"Cu": [1.93, 1.95, 1.95, 1.95, 1.96, 1.97]}, "next_atom_beyond_those_A": 3.12, "Voronoi_volume_A3": 7.5, "Bader_charge_e": -1.23}, "over_the_lowest_form_eV": {"r²SCAN": 0.0}}, {"form": "B", "N": {"height_A": 2.52, "neighbours_A": {"Cu": [1.93, 1.93, 1.95, 1.95, 1.96, 1.96]}, "next_atom_beyond_those_A": 3.12, "Voronoi_volume_A3": 7.5, "Bader_charge_e": -1.25}, "over_the_lowest_form_eV": {"r²SCAN": 0.05}}, {"form": "C", "N": {"height_A": 1.88, "neighbours_A": {"Cu": [1.97, 1.97, 1.98, 1.98, 2.0, 2.0, 2.46, 2.56, 2.56]}, "next_atom_beyond_those_A": 3.46, "Voronoi_volume_A3": 7.4, "Bader_charge_e": -1.23}, "over_the_lowest_form_eV": {"r²SCAN": 0.24}}, {"form": "D", "N": {"height_A": 1.42, "neighbours_A": {"Cu": [1.9, 1.9, 1.91, 1.91, 1.94, 1.99]}, "next_atom_beyond_those_A": 3.12, "Voronoi_volume_A3": 7.2, "Bader_charge_e": -1.23}, "over_the_lowest_form_eV": {"r²SCAN": 0.41}}, {"form": "E", "N": {"height_A": 0.78, "neighbours_A": {"Cu": [1.84, 1.87, 1.87, 1.94, 1.97]}, "next_atom_beyond_those_A": 2.96, "Voronoi_volume_A3": 8.5, "Bader_charge_e": -1.16}, "over_the_lowest_form_eV": {"r²SCAN": 0.59}}, {"form": "F", "N": {"height_A": 0.34, "neighbours_A": {"Cu": [1.85, 1.87, 1.88, 1.96, 1.96]}, "next_atom_beyond_those_A": 2.86, "Voronoi_volume_A3": 8.4, "Bader_charge_e": -1.15}, "over_the_lowest_form_eV": {"r²SCAN": 0.8}}, {"form": "G", "N": {"height_A": 0.19, "neighbours_A": {"Cu": [1.84, 1.85, 2.0, 2.01, 2.04, 2.04]}, "next_atom_beyond_those_A": 2.9, "Voronoi_volume_A3": 7.7, "Bader_charge_e": -1.21}, "over_the_lowest_form_eV": {"r²SCAN": 0.83}}], "lowest_form_over_the_lowest_state_of_N_here_eV": {"r²SCAN": 0.0, "PBEsol": 0.0, "RPBE": 0.0}, "main_hops": [{"hop": 1, "between_forms": ["A", "E"], "atoms_that_move_A": [["N", 1.65]], "N_at_the_top": {"height_A": 0.8, "neighbours_A": {"Cu": [1.85, 1.85, 1.94, 2.13, 2.15, 2.32]}, "next_atom_beyond_those_A": 2.69, "Voronoi_volume_A3": 8.3, "Bader_charge_e": -1.18}, "top_over_its_two_ends_eV": {"r²SCAN": [0.72, 0.13]}, "top_over_the_lowest_form_eV": {"r²SCAN": 0.72}}, {"hop": 2, "between_forms": ["G", "F"], "atoms_that_move_A": [["N", 0.94]], "N_at_the_top": {"height_A": 0.08, "neighbours_A": {"Cu": [1.84, 1.89, 1.91, 1.94]}, "next_atom_beyond_those_A": 2.37, "Voronoi_volume_A3": 8.3, "Bader_charge_e": -1.15}, "top_over_its_two_ends_eV": {"r²SCAN": [0.09, 0.12]}, "top_over_the_lowest_form_eV": {"r²SCAN": 0.92}}, {"hop": 3, "between_forms": ["F", "D"], "atoms_that_move_A": [["N", 1.69]], "N_at_the_top": {"height_A": 0.68, "neighbours_A": {"Cu": [1.85, 1.86, 1.94, 2.05]}, "next_atom_beyond_those_A": 2.27, "Voronoi_volume_A3": 8.2, "Bader_charge_e": -1.16}, "top_over_its_two_ends_eV": {"r²SCAN": [0.14, 0.53]}, "top_over_the_lowest_form_eV": {"r²SCAN": 0.94}}, {"hop": 4, "between_forms": ["C", "G"], "atoms_that_move_A": [["N", 2.79]], "N_at_the_top": {"height_A": 0.68, "neighbours_A": {"Cu": [1.81, 1.82, 1.87, 1.87]}, "next_atom_beyond_those_A": 2.6, "Voronoi_volume_A3": 8.6, "Bader_charge_e": -1.11}, "top": "A saddle that converged only to 0.14 eV/Å.", "top_over_its_two_ends_eV": {"r²SCAN": [1.0, 0.42]}, "top_over_the_lowest_form_eV": {"r²SCAN": 1.25}}, {"hop": 5, "between_forms": ["C", "D"], "atoms_that_move_A": [["N", 2.41]], "N_at_the_top": {"height_A": 1.02, "neighbours_A": {"Cu": [1.81, 1.81, 1.92, 1.97, 2.23]}, "next_atom_beyond_those_A": 2.51, "Voronoi_volume_A3": 8.2, "Bader_charge_e": -1.17}, "top_over_its_two_ends_eV": {"r²SCAN": [1.09, 0.92]}, "top_over_the_lowest_form_eV": {"r²SCAN": 1.33}}], "lowest_route_along_[1-10]": {"hops_in_a_repeat": 2, "repeat_A": {"[1-10]": 2.53, "[22-1]": 0.0}, "highest_hop": 1, "migration_barrier_eV": {"r²SCAN": 0.72, "PBEsol": 0.72, "RPBE": 0.63}}, "lowest_route_along_[22-1]": {"hops_in_a_repeat": 8, "repeat_A": {"[1-10]": 2.53, "[22-1]": 10.73}, "highest_hop": 5, "migration_barrier_eV": {"r²SCAN": 1.33, "PBEsol": 1.36, "RPBE": 1.13}}}], "result": {"in the perfect crystal": {"carried_in_r²SCAN_by": "N as an interstitial", "activation_energy_eV": {"r²SCAN": 1.08, "PBEsol": 1.08, "RPBE": 0.86}}, "along [1-10]": {"carried_in_r²SCAN_by": "N as an interstitial", "activation_energy_eV": {"r²SCAN": 0.72, "PBEsol": 0.72, "RPBE": 0.63}}, "along [22-1]": {"carried_in_r²SCAN_by": "N as an interstitial", "activation_energy_eV": {"r²SCAN": 1.33, "PBEsol": 1.36, "RPBE": 1.13}}, "segregation_energy_eV_negative_if_bound": {"r²SCAN": -0.54, "PBEsol": -0.53, "RPBE": -0.41}, "easiest_top_over_the_lowest_state_in_the_perfect_crystal_eV": {"r²SCAN": 0.18, "PBEsol": 0.19, "RPBE": 0.21}, "easiest_direction_less_the_perfect_crystal_eV": {"r²SCAN": -0.36, "PBEsol": -0.36, "RPBE": -0.24}, "agreement": "The methods agree on the sign. In r²SCAN, PBEsol and RPBE the activation energy is lower along the boundary. They span 0.12 eV, or 33% of the largest.", "with_the_segregation_energy_counted": {"about": "That difference plus the segregation energy is the change in the activation energy of the flux of N, while it's dilute and in equilibrium with the perfect crystal. A strongly bound one soon fills its sites, and then gains less.", "easiest_direction_less_the_perfect_crystal_eV": {"r²SCAN": -0.9, "PBEsol": -0.9, "RPBE": -0.65}, "agreement": "The methods agree on the sign. In r²SCAN, PBEsol and RPBE that flux has a lower activation energy along the boundary. They span 0.25 eV, or 28% of the largest."}, "log10_rates": {"about": "The common logarithm of (kT/h) exp(−E/kT), per second, with that activation energy as E. The prefactor is assumed, and entropies and correlation are left out, so it may be off by a few powers of ten.", "at_100_C": {"easiest direction": {"r²SCAN": 3.2, "PBEsol": 3.2, "RPBE": 4.4, "spread": 1.2}, "perfect crystal": {"r²SCAN": -1.7, "PBEsol": -1.7, "RPBE": 1.3, "spread": 3.0}}, "at_400_C": {"easiest direction": {"r²SCAN": 7.8, "PBEsol": 7.8, "RPBE": 8.4, "spread": 0.6}, "perfect crystal": {"r²SCAN": 5.1, "PBEsol": 5.1, "RPBE": 6.7, "spread": 1.6}}}}, "structures": {"of": "N as an interstitial, at the boundary, relaxed in r²SCAN", "cell_A": [[10.1135, 0.0, 0.0], [5.0567, 10.727, 0.0], [0.0, 0.0, 22.9923]], "boundary_at_z_A": 11.5, "symbols": "Cu Cu Cu Cu Cu Cu Cu Cu Cu Cu Cu Cu Cu Cu Cu Cu Cu Cu Cu Cu Cu Cu Cu Cu Cu Cu Cu Cu Cu Cu Cu Cu Cu Cu Cu Cu Cu Cu Cu Cu Cu Cu Cu Cu Cu Cu Cu Cu Cu Cu Cu Cu Cu Cu Cu Cu Cu Cu Cu Cu Cu Cu Cu Cu Cu Cu Cu Cu Cu Cu Cu Cu Cu Cu Cu Cu Cu Cu Cu Cu Cu Cu Cu Cu Cu Cu Cu Cu Cu Cu Cu Cu Cu Cu Cu Cu Cu Cu Cu Cu Cu Cu Cu Cu Cu Cu Cu Cu Cu Cu Cu Cu Cu Cu Cu Cu Cu Cu Cu Cu Cu Cu Cu Cu Cu Cu Cu Cu Cu Cu Cu Cu Cu Cu Cu Cu Cu Cu Cu Cu Cu Cu Cu Cu Cu Cu Cu Cu Cu Cu Cu Cu Cu Cu Cu Cu Cu Cu Cu Cu Cu Cu Cu Cu Cu Cu Cu Cu Cu Cu Cu Cu Cu Cu Cu Cu Cu Cu Cu Cu Cu Cu Cu Cu Cu Cu Cu Cu Cu Cu Cu Cu Cu Cu Cu Cu Cu Cu Cu Cu Cu Cu Cu Cu Cu Cu Cu Cu Cu Cu Cu Cu Cu Cu Cu Cu N", "lowest_form_A": [[0.63, 7.99, 0.04], [0.63, 4.64, 0.6], [0.63, 0.58, 1.02], [1.9, 6.6, 1.58], [0.63, 1.24, 21.41], [1.9, 5.94, 21.98], [1.9, 10.0, 22.39], [1.9, 2.62, 22.96], [3.16, 7.99, 0.04], [3.16, 4.64, 0.6], [3.16, 0.58, 1.02], [4.42, 6.6, 1.58], [3.16, 1.24, 21.41], [4.42, 5.94, 21.98], [4.42, 10.0, 22.39], [4.42, 2.62, 22.96], [5.69, 7.99, 0.04], [5.69, 4.64, 0.6], [5.69, 0.58, 1.02], [6.95, 6.6, 1.58], [5.69, 1.24, 21.41], [6.95, 5.94, 21.98], [6.95, 10.0, 22.39], [6.95, 2.62, 22.96], [8.22, 7.99, 0.04], [8.22, 4.64, 0.6], [8.22, 0.58, 1.02], [9.48, 6.6, 1.58], [8.22, 1.24, 21.41], [9.48, 5.94, 21.98], [9.48, 10.0, 22.39], [9.48, 2.62, 22.96], [1.9, 9.21, 2.01], [0.63, 2.74, 2.14], [0.63, 5.03, 3.02], [1.9, 0.84, 3.16], [0.63, 7.47, 3.57], [1.9, 3.26, 4.22], [0.63, 9.76, 4.29], [1.9, 5.73, 5.03], [0.63, 1.41, 5.24], [1.9, 8.04, 5.72], [0.64, 3.95, 6.24], [1.9, 10.36, 6.43], [0.64, 6.32, 7.15], [1.9, 2.1, 7.26], [0.64, 8.64, 7.86], [1.9, 4.5, 8.33], [0.64, 0.31, 8.44], [0.64, 2.57, 9.35], [1.97, 6.91, 9.36], [1.91, 9.49, 9.87], [0.64, 4.64, 10.52], [0.64, 0.68, 10.88], [0.64, 8.32, 11.58], [1.9, 2.68, 11.56], [1.95, 6.1, 12.12], [1.91, 10.22, 12.58], [0.64, 4.11, 13.1], [0.64, 1.53, 13.55], [1.92, 8.01, 13.69], [1.91, 5.7, 14.54], [0.64, 9.9, 14.69], [1.9, 3.28, 15.09], [0.64, 7.47, 15.74], [1.9, 0.98, 15.83], [0.64, 5.0, 16.55], [1.9, 9.33, 16.76], [0.63, 2.7, 17.26], [1.9, 6.77, 17.76], [0.63, 0.38, 17.96], [1.9, 4.4, 18.69], [0.63, 8.63, 18.78], [1.9, 2.11, 19.42], [0.63, 6.2, 19.84], [1.89, 10.4, 19.97], [1.9, 8.11, 20.85], [0.63, 3.85, 20.98], [4.42, 9.21, 2.01], [3.16, 2.75, 2.14], [3.16, 5.03, 3.02], [4.42, 0.84, 3.16], [3.16, 7.47, 3.57], [4.43, 3.26, 4.22], [3.16, 9.76, 4.29], [4.43, 5.73, 5.04], [3.16, 1.41, 5.24], [4.43, 8.04, 5.72], [3.16, 3.95, 6.24], [4.43, 10.35, 6.42], [3.17, 6.32, 7.18], [4.43, 2.11, 7.27], [3.18, 8.62, 7.88], [4.43, 4.52, 8.34], [3.16, 0.33, 8.44], [3.16, 2.6, 9.36], [4.44, 6.88, 9.49], [4.43, 9.47, 9.88], [3.2, 4.73, 10.5], [3.16, 0.68, 10.88], [3.19, 8.2, 11.51], [4.43, 2.69, 11.56], [4.44, 6.12, 12.1], [4.43, 10.19, 12.56], [3.17, 4.14, 13.07], [3.16, 1.54, 13.55], [4.44, 8.0, 13.66], [4.43, 5.71, 14.52], [3.18, 9.91, 14.69], [4.43, 3.28, 15.08], [3.17, 7.47, 15.75], [4.43, 0.98, 15.82], [3.17, 5.0, 16.55], [4.43, 9.33, 16.77], [3.16, 2.69, 17.26], [4.43, 6.77, 17.76], [3.16, 0.38, 17.96], [4.43, 4.4, 18.69], [3.16, 8.62, 18.78], [4.42, 2.11, 19.42], [3.16, 6.2, 19.84], [4.42, 10.4, 19.97], [4.42, 8.11, 20.85], [3.16, 3.85, 20.98], [6.95, 9.21, 2.01], [5.69, 2.75, 2.14], [5.69, 5.03, 3.02], [6.95, 0.84, 3.16], [5.69, 7.46, 3.57], [6.95, 3.26, 4.22], [5.69, 9.76, 4.29], [6.96, 5.73, 5.04], [5.69, 1.41, 5.25], [6.95, 8.04, 5.72], [5.69, 3.96, 6.25], [6.96, 10.35, 6.42], [5.69, 6.32, 7.18], [6.96, 2.11, 7.27], [5.69, 8.62, 7.88], [6.96, 4.52, 8.34], [5.69, 0.33, 8.44], [5.69, 2.6, 9.37], [6.94, 6.88, 9.49], [6.95, 9.47, 9.88], [5.69, 4.76, 10.5], [5.69, 0.67, 10.88], [5.69, 8.15, 11.48], [6.96, 2.68, 11.56], [6.95, 6.12, 12.1], [6.95, 10.19, 12.56], [5.69, 4.13, 13.07], [5.69, 1.55, 13.55], [6.95, 8.0, 13.66], [6.96, 5.71, 14.52], [5.69, 9.91, 14.69], [6.96, 3.28, 15.08], [5.69, 7.47, 15.74], [6.96, 0.98, 15.82], [5.69, 5.0, 16.54], [6.95, 9.33, 16.77], [5.69, 2.69, 17.26], [6.95, 6.77, 17.76], [5.69, 0.38, 17.96], [6.95, 4.4, 18.69], [5.69, 8.63, 18.78], [6.95, 2.11, 19.42], [5.69, 6.2, 19.84], [6.95, 10.4, 19.97], [6.95, 8.11, 20.85], [5.69, 3.85, 20.98], [9.48, 9.21, 2.01], [8.22, 2.75, 2.14], [8.21, 5.03, 3.02], [9.48, 0.84, 3.16], [8.22, 7.47, 3.57], [9.48, 3.26, 4.22], [8.22, 9.76, 4.29], [9.48, 5.73, 5.03], [8.22, 1.41, 5.24], [9.48, 8.04, 5.72], [8.22, 3.96, 6.24], [9.48, 10.36, 6.43], [8.22, 6.32, 7.18], [9.49, 2.1, 7.26], [8.21, 8.62, 7.88], [9.48, 4.5, 8.33], [8.23, 0.33, 8.44], [8.22, 2.6, 9.36], [9.42, 6.91, 9.37], [9.47, 9.49, 9.87], [8.19, 4.73, 10.5], [8.23, 0.68, 10.88], [8.2, 8.19, 11.51], [9.48, 2.68, 11.56], [9.43, 6.1, 12.12], [9.48, 10.22, 12.58], [8.22, 4.13, 13.08], [8.22, 1.54, 13.55], [9.47, 8.01, 13.69], [9.48, 5.7, 14.53], [8.21, 9.91, 14.69], [9.48, 3.27, 15.09], [8.22, 7.47, 15.75], [9.49, 0.98, 15.83], [8.22, 5.0, 16.55], [9.48, 9.33, 16.76], [8.22, 2.69, 17.26], [9.48, 6.77, 17.76], [8.22, 0.38, 17.96], [9.48, 4.4, 18.69], [8.22, 8.62, 18.78], [9.48, 2.11, 19.42], [8.22, 6.2, 19.84], [9.48, 10.4, 19.97], [9.48, 8.11, 20.85], [8.22, 3.85, 20.98], [0.64, 6.58, 10.74]], "top_of_the_easiest_route_A": [[0.63, 7.99, 0.04], [0.63, 4.64, 0.6], [0.63, 0.58, 1.02], [1.9, 6.6, 1.58], [0.63, 1.24, 21.41], [1.9, 5.94, 21.98], [1.9, 10.0, 22.39], [1.9, 2.62, 22.96], [3.16, 7.99, 0.04], [3.16, 4.64, 0.6], [3.16, 0.58, 1.02], [4.42, 6.6, 1.58], [3.16, 1.24, 21.41], [4.42, 5.94, 21.98], [4.42, 10.0, 22.39], [4.42, 2.62, 22.96], [5.69, 7.99, 0.04], [5.69, 4.64, 0.6], [5.69, 0.58, 1.02], [6.95, 6.6, 1.58], [5.69, 1.24, 21.41], [6.95, 5.94, 21.98], [6.95, 10.0, 22.39], [6.95, 2.62, 22.96], [8.22, 7.99, 0.04], [8.22, 4.64, 0.6], [8.22, 0.58, 1.02], [9.48, 6.6, 1.58], [8.22, 1.24, 21.41], [9.48, 5.94, 21.98], [9.48, 10.0, 22.39], [9.48, 2.62, 22.96], [1.9, 9.21, 2.01], [0.64, 2.74, 2.14], [0.63, 5.02, 3.01], [1.9, 0.84, 3.16], [0.64, 7.46, 3.56], [1.9, 3.25, 4.21], [0.64, 9.76, 4.29], [1.92, 5.7, 5.01], [0.64, 1.41, 5.24], [1.93, 8.02, 5.7], [0.64, 3.93, 6.23], [1.9, 10.34, 6.42], [0.68, 6.29, 7.13], [1.9, 2.08, 7.27], [0.64, 8.62, 7.81], [1.93, 4.44, 8.3], [0.62, 0.3, 8.45], [0.64, 2.58, 9.36], [2.16, 6.72, 9.13], [1.87, 9.38, 9.83], [0.67, 4.69, 10.53], [0.61, 0.67, 10.88], [0.5, 8.55, 11.74], [1.9, 2.68, 11.57], [1.9, 6.11, 12.13], [1.91, 10.33, 12.66], [0.62, 4.14, 13.07], [0.61, 1.54, 13.56], [1.89, 8.04, 13.72], [1.89, 5.72, 14.53], [0.61, 9.92, 14.72], [1.88, 3.3, 15.09], [0.62, 7.48, 15.76], [1.86, 1.01, 15.85], [0.62, 5.02, 16.55], [1.88, 9.34, 16.78], [0.62, 2.71, 17.27], [1.88, 6.78, 17.77], [0.61, 0.4, 17.97], [1.89, 4.41, 18.7], [0.62, 8.63, 18.78], [1.89, 2.12, 19.43], [0.62, 6.2, 19.84], [1.88, 10.4, 19.97], [1.88, 8.12, 20.85], [0.63, 3.85, 20.98], [4.43, 9.21, 2.01], [3.17, 2.74, 2.14], [3.17, 5.02, 3.01], [4.43, 0.84, 3.16], [3.18, 7.46, 3.56], [4.44, 3.25, 4.21], [3.17, 9.76, 4.29], [4.47, 5.71, 5.0], [3.17, 1.41, 5.24], [4.47, 8.03, 5.7], [3.18, 3.92, 6.22], [4.43, 10.35, 6.42], [3.25, 6.28, 7.06], [4.44, 2.1, 7.28], [3.21, 8.6, 7.83], [4.45, 4.53, 8.36], [3.15, 0.32, 8.44], [3.18, 2.58, 9.37], [4.6, 6.86, 9.49], [4.41, 9.44, 9.87], [3.21, 4.71, 10.52], [3.13, 0.66, 10.88], [3.13, 8.16, 11.51], [4.43, 2.65, 11.58], [4.45, 6.12, 12.09], [4.4, 10.18, 12.56], [3.15, 4.16, 13.07], [3.12, 1.6, 13.6], [4.4, 8.01, 13.66], [4.42, 5.72, 14.52], [3.16, 9.93, 14.72], [4.42, 3.31, 15.09], [3.15, 7.48, 15.76], [4.4, 1.0, 15.83], [3.16, 5.02, 16.55], [4.41, 9.34, 16.79], [3.15, 2.71, 17.26], [4.41, 6.78, 17.77], [3.14, 0.39, 17.97], [4.42, 4.41, 18.7], [3.14, 8.63, 18.79], [4.42, 2.12, 19.42], [3.15, 6.2, 19.84], [4.41, 10.4, 19.97], [4.41, 8.11, 20.86], [3.16, 3.85, 20.99], [6.96, 9.21, 2.0], [5.7, 2.74, 2.14], [5.71, 5.03, 3.01], [6.96, 0.84, 3.16], [5.71, 7.46, 3.56], [6.96, 3.26, 4.23], [5.7, 9.76, 4.28], [6.98, 5.72, 5.04], [5.7, 1.41, 5.25], [6.98, 8.03, 5.73], [5.7, 3.95, 6.26], [6.96, 10.34, 6.42], [5.76, 6.31, 7.18], [6.96, 2.1, 7.28], [5.72, 8.61, 7.88], [6.98, 4.51, 8.36], [5.69, 0.3, 8.45], [5.7, 2.58, 9.38], [7.12, 6.88, 9.51], [6.93, 9.46, 9.87], [5.74, 4.74, 10.52], [5.67, 0.62, 10.88], [5.67, 8.17, 11.5], [6.95, 2.66, 11.57], [6.98, 6.15, 12.08], [6.92, 10.22, 12.59], [5.69, 4.15, 13.06], [5.68, 1.61, 13.6], [6.91, 8.02, 13.68], [6.94, 5.72, 14.51], [5.66, 9.92, 14.71], [6.96, 3.31, 15.09], [5.67, 7.48, 15.74], [6.94, 1.01, 15.83], [5.68, 5.02, 16.54], [6.92, 9.34, 16.79], [5.68, 2.71, 17.26], [6.93, 6.78, 17.77], [5.67, 0.39, 17.96], [6.94, 4.41, 18.69], [5.67, 8.63, 18.79], [6.94, 2.12, 19.42], [5.68, 6.2, 19.85], [6.94, 10.4, 19.97], [6.94, 8.11, 20.86], [5.69, 3.85, 20.98], [9.49, 9.21, 2.01], [8.22, 2.74, 2.14], [8.22, 5.03, 3.02], [9.48, 0.84, 3.16], [8.23, 7.46, 3.56], [9.48, 3.25, 4.22], [8.23, 9.76, 4.29], [9.5, 5.72, 5.03], [8.22, 1.41, 5.25], [9.5, 8.03, 5.71], [8.24, 3.95, 6.26], [9.48, 10.35, 6.42], [8.28, 6.31, 7.21], [9.48, 2.09, 7.28], [8.24, 8.61, 7.88], [9.52, 4.53, 8.37], [8.21, 0.29, 8.45], [8.23, 2.59, 9.37], [9.68, 6.92, 9.57], [9.43, 9.48, 9.84], [8.27, 4.76, 10.52], [8.19, 0.65, 10.86], [8.18, 8.24, 11.54], [9.48, 2.67, 11.56], [9.48, 6.19, 12.11], [9.41, 10.36, 12.69], [8.22, 4.16, 13.06], [8.23, 1.58, 13.58], [9.4, 8.05, 13.75], [9.47, 5.73, 14.52], [8.16, 9.94, 14.74], [9.48, 3.3, 15.08], [8.18, 7.48, 15.77], [9.47, 1.0, 15.84], [8.21, 5.02, 16.55], [9.46, 9.33, 16.78], [8.21, 2.71, 17.26], [9.47, 6.78, 17.77], [8.2, 0.4, 17.97], [9.47, 4.41, 18.7], [8.2, 8.63, 18.79], [9.47, 2.12, 19.43], [8.21, 6.2, 19.85], [9.47, 10.4, 19.97], [9.47, 8.11, 20.85], [8.22, 3.85, 20.99], [1.37, 7.29, 10.69]]}, "run_times": ["search for forms and paths on the learned potential PET-MAD, 12 runs (108 to 217 atoms): 1 to 456 s each on 8 vCPUs (AMD EPYC, AMD EPYC 9755, Intel Xeon).", "search for forms and paths on the learned potential PET-MAD (217 atoms): 3,440 s on 16 vCPUs (AMD EPYC 9755).", "force constants on the learned potential PET-MAD, from which DFT's optimiser starts, 10 runs (216 to 217 atoms): 76 to 217 s each on 8 vCPUs (AMD EPYC 9755).", "r²SCAN relaxations of forms, paths and saddles in the DFT code, 11 runs (216 to 217 atoms): 16 to 107 s each on one H100.", "r²SCAN single point, with a search for lower electronic states, in the DFT code, 17 runs (108 to 217 atoms): 39 to 77 s each on one H100.", "PBEsol stresses of the perfect crystal, for its lattice, in the DFT code (1 atoms): 4 s on 16 vCPUs (AMD EPYC).", "PBEsol single point, with a search for lower electronic states, in the DFT code, 10 runs (108 to 217 atoms): 23 to 48 s each on one H100.", "RPBE stresses of the perfect crystal, for its lattice, in the DFT code (1 atoms): 5 s on 16 vCPUs (AMD EPYC).", "RPBE single point, with a search for lower electronic states, in the DFT code, 10 runs (108 to 217 atoms): 25 to 49 s each on one H100.", "r²SCAN single point, with a search for lower electronic states, in the DFT code (216 atoms): 1,022 s on 32 vCPUs (Intel Xeon).", "r²SCAN relaxations of forms, paths and saddles in the DFT code, 5 runs (108 to 109 atoms): 190 to 2,265 s each on 8 vCPUs (AMD EPYC 9755).", "r²SCAN single point, with a search for lower electronic states, in the DFT code (108 atoms): 481 s on 16 vCPUs (AMD EPYC)."]}